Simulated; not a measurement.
{"formula": "Rb2TiP2", "space_group": "Ibam", "property": "electric field gradients and quadrupole couplings", "method": {"name": "r²SCAN+rVV10", "program": "dft", "known_error": "In our tests on 74 crystals, 83 quadrupole couplings of various elements lay typically 10% from the measured ones, and within 25% four times in five, though small ones can be far off."}, "notes": ["The gradients are for atoms at rest. Vzz is the tensor's principal value of largest size. A coupling is the size of eQVzz/h, for the isotope's tabulated quadrupole moment Q (Stone, IAEA, INDC(NDS)-0833, 2021)."], "caution": "The crystal's structure or ground state is in some doubt; see the notes after the results.", "values": {"sites": {"Rb": {"Vzz_1e21_V_per_m2": -3.41, "asymmetry": 0.65, "isotope": "87Rb", "quadrupole_coupling_size_MHz": 11.0, "highest_NQR_line_MHz": 5.88}, "Ti": {"Vzz_1e21_V_per_m2": -5.18, "asymmetry": 0.03, "Vzz_axis": "along c", "isotope": "49Ti", "quadrupole_coupling_size_MHz": 30.9, "highest_NQR_line_MHz": 6.63}, "P": {"Vzz_1e21_V_per_m2": 3.98, "asymmetry": 0.26}}}, "structure": {"cell": {"a": 7.28, "b": 13.443, "c": 6.388}, "sites": [["Rb", "8j", 0.1444, 0.3473, 0], ["Ti", "4a", 0, 0, 0.25], ["P", "8j", 0.1722, 0.0937, 0]], "relaxed_in": "r²SCAN+rVV10", "starting_structure": "a calculated one from the Alexandria database"}, "ground_state": {"method": "r²SCAN+rVV10", "program": "dft", "energy_above_hull_meV_per_atom": 0, "magnetic_order": "none"}, "notes_on_the_results": {"notes": ["The remaining notes are on the crystal's structure and ground state.", "At its size, the gap in r²SCAN+rVV10 is typically 20 to 40% too narrow, by our tests, and can be under half the real one."]}, "run_times": {"this_property": ["r²SCAN+rVV10 single point with electric field gradients (10 atoms, 135 k-points): 30 s on 4 vCPUs (Intel Xeon)."]}}